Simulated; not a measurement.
{"property": "hyperfine couplings of a paramagnetic defect, as ESR and ENDOR would see them", "host": "monoclinic HfO₂", "formula": "HfO2", "defect": "an interstitial Co", "symbol": "Co_i", "charge": 3, "spin_S": "1", "method": "Every coupling is calculated by DFT, and not measured, in the plane-wave PAW program VASP 6.6.1 (a patched build), with the tensors as in Szász, Hornos, Marsman and Gali (Phys. Rev. B 88, 075202). Each is under its method's name: the screened hybrid HSE06; DD-PBE0, an unscreened hybrid with a share of 1/ε∞ = 0.22 of exact exchange (with ε∞ from r²SCAN in our DFT code); the meta-GGA r²SCAN; or the GGA PBEsol. With less exact exchange a trapped carrier tends to spread further. The cell has 144 sites, on r²SCAN's lattice from our DFT code, with the Γ point alone, a cutoff of 400 eV and the PAW files Co_pv, Hf_sv and O. The starting structure and the spin came from an earlier search over sites, shapes and spins, in r²SCAN and HSE06 in our DFT code. HSE06 relaxed it at that spin, aiming at forces under 0.05 eV/Å. Each method was then made self-consistent at that one structure and spin, from HSE06's orbitals. The contact term includes VASP's perturbative term for the core's polarisation at Co and O, which VASP finds with a GGA's potential in every method. It leaves out the frozen core's polarisation at Hf. No quadrupole coupling is given for Hf, as the field gradient there depends too much on the PAW file or on spin–orbit coupling. No zero-field splitting is given, since this method can't give one for spins on heavier atoms or on separate anions. The calculation is scalar-relativistic, with no spin–orbit coupling, and so has no g shift and no orbital term. It has no vibrations either. Nuclear spins, moments and abundances are from EasySpin's table, after Stone (IAEA INDC(NDS)-0658 and 0650).", "lab_check": "For transition-metal guests' own nuclei, the method missed its check against 28 measured couplings: HSE06's median error in a coupling's size was 39%, with 8 within 30%. DD-PBE0's was 39%, r²SCAN's 51% and PBEsol's 48%. Even the 16 d³ and d⁵ ions of V to Fe, which have little orbital moment, were all too small in size in HSE06, by 30 to 57%. The 5 d⁷ and d⁸ ions of Co, Ni and Cu, whose orbital term is left out, were all too large, by 15 to 216%. For nuclei other than transition-metal guests' own, the method passed its check against 73 measured couplings of 45 centres: HSE06's median error in a coupling's size was 7%, with 65 within 30%. DD-PBE0's was 7%, r²SCAN's 10% and PBEsol's 19%. HSE06's median error in 16 measured quadrupole couplings' sizes was 8%, and 58 of 71 centres had the point group of their source's model. Signs weren't checked, and many of the measured values were read from abstracts or from others' tables. Another 8 measured centres have no finished calculation.", "known_error": "In tests in HSE06 on a few centres, the largest coupling of the atom with the most spin changed by up to 7% in a cell twice as large (5 centres, in SiC, AlN, Si₃N₄ and HfO₂), by up to 3% with a higher cutoff and finer grids (9 centres), and by under 1% when relaxed further (10). In the first two of those tests, weaker couplings changed by up to 11% and 6%. All of those were at the Γ point. For five more centres in smaller cells of InGaZnO₄, In₂O₃ and ZnO, three of them at a mean-value point, the higher cutoff and finer grids changed none by over 4%. In narrower gaps the spin reaches further, and the errors are larger: for Se⁺ in Si, in PBEsol, 512 sites on a mesh changed the nearest Si's coupling by about 20%, and a weaker one by over a factor of two. Each PAW file was tested on a few small radicals or free ions, against all-electron X2C in PySCF in the same functional, with the coupling's operator by our own code. Each isotope below has VASP's error in a for the worst test with s-like spin, and for the worst with pure p or d spin, whose a comes from polarisation alone, where there was such a test. Those errors are percentages of the all-electron HSE06 value, and a positive one lies on the side away from zero. With p or d spin, much of r²SCAN's and PBEsol's difference from HSE06 in a is this error in the core's treatment, so b and the atoms' spins compare the functionals more fairly. The field gradients weren't tested in that way. Quadrupole couplings of B, Zn, Ga, Ge and In may be somewhat off. Searching 47 defects again, with three times the random moves, found a state that was over 0.1 eV lower at 5 of their 154 stable charges (3%), all in oxides.", "definitions": "Couplings are for H = S·A·I, with the state's whole spin S, and include the sign of the isotope's magnetic moment. The isotropic part a is the contact term. The axial part b is half of the dipolar principal value of largest size, so an axial tensor has a + 2b along its axis and a − b across it. At g = 2, 28.0 MHz splits a line by 1 mT. Vzz is the electric field gradient's principal value of largest size, and η is |Vxx − Vyy|/|Vzz|. In the methods other than HSE06, b and Vzz are from the principal values whose axes lie nearest to HSE06's. An atom's spin is the net spin, in electrons, of all the space that is nearer to it than to any other atom, so a vacancy's is shared among its neighbours. The parts by angular momentum are those within its PAW sphere, which misses much of a diffuse orbital and can take in some of a neighbour's. Places are in Å from the defect's middle. They and the axes are in the Cartesian frame of the primitive cell below. A small v is a vacancy.", "notes": ["In PBEsol the spin on its main atom has another shape than in HSE06, so the electronic state there is probably another one.", "Spin lies in the d shell of Co. Except in high-spin d⁵ and octahedral d³, the missing orbital term can change its couplings by up to a factor of three, or even their sign."], "structure_in_HSE06": {"in_words": "One Co lies between the sites, with 4 O at 1.82 to 1.84 Å and 2 Hf at 2.59 Å.", "atoms_as_element_x_y_z_spin": ["Co 0.00 0.00 0.00 1.89", "O -0.47 1.57 0.78 0.02", "O 0.46 -1.58 -0.78 0.02", "O 0.02 -0.79 1.66 -0.01", "O -0.02 0.79 -1.66 -0.01", "O 2.27 1.21 -0.13 0.04", "O -2.27 -1.21 0.13 0.04", "Hf 1.94 -0.23 -1.70 0.00", "Hf -1.94 0.23 1.70 0.00"]}, "spin_on_all_atoms_by_element": {"HSE06": {"Co": 1.89, "Hf": 0.0, "O": 0.1}, "DD-PBE0": {"Co": 1.87, "Hf": 0.0, "O": 0.13}, "r²SCAN": {"Co": 1.76, "Hf": 0.0, "O": 0.24}, "PBEsol": {"Co": 1.58, "Hf": 0.01, "O": 0.42}}, "isotopes": {"⁵⁹Co": {"I": "7/2", "γ/2π_MHz/T": 10.077, "Q_barn": 0.42, "natural_abundance_percent": 100.0, "tests_on_radicals": {"with pure d spin": {"all_electron_a_in_HSE06_MHz": -307, "VASP's_error_percent": {"HSE06": 6, "r²SCAN": 34, "PBEsol": 7}}}}, "¹⁷O": {"I": "5/2", "γ/2π_MHz/T": -5.774, "Q_barn": -0.0256, "natural_abundance_percent": 0.038, "tests_on_radicals": {"with s-like spin": {"all_electron_a_in_HSE06_MHz": -275, "VASP's_error_percent": {"HSE06": 3, "r²SCAN": 15, "PBEsol": 6}}, "with pure p spin": {"all_electron_a_in_HSE06_MHz": -58.8, "VASP's_error_percent": {"HSE06": 5, "r²SCAN": 69, "PBEsol": 19}}, "VASP's_error_in_b_in_HSE06_percent": 2}}, "¹⁷⁷Hf": {"I": "7/2", "γ/2π_MHz/T": 1.728, "Q_barn": 3.37, "natural_abundance_percent": 18.6, "tests_on_radicals": {"with pure d spin": "none", "with s-like spin": {"all_electron_a_in_HSE06_MHz": 511, "VASP's_error_percent": {"HSE06": 10, "r²SCAN": 10, "PBEsol": 12}}, "VASP's_error_in_b_in_HSE06_percent": -7}}}, "about_the_shells": "No symmetry was imposed on the runs. The approximate point group has those of the crystal's operations that keep the nearby atoms within 0.07 Å (0.2 Å in a flexible network, if its bonds match), and the main spins and their couplings within 15%, in HSE06 or on a mesh if one was run. Spins and tensors are averaged over it, since the supercell and its k-point often have less symmetry than the defect. Where they split like nuclei by more than that, the group found is too low. A shell is the nuclei of one element that lie about as far from the defect's middle and whose principal values match within about 5% of the largest, by symmetry or by chance. Its values are their mean, and its place, neighbours and axis are those of one of them. Only the defect's own atoms, those with the most spin and the most strongly coupled are given, and none that lies nearly as close to the defect's image in the next cell. The values are for one frozen structure, whose spin can be gathered on fewer atoms than ESR finds. A real centre that hops or tunnels between like distortions shows their average, and one on another of the host's sites may differ.", "approximate_point_group": "Ci", "shells": [{"nucleus": "⁵⁹Co", "count": 1, "role": "the defect's own and the one with the most spin in HSE06", "place_Å": "0.00 0.00 0.00", "neighbours": "4 O at 1.82 to 1.84 Å and 2 Hf at 2.59 Å", "spin_on_each_atom": {"HSE06": 1.894, "DD-PBE0": 1.866, "r²SCAN": 1.761, "PBEsol": 1.576}, "spin_in_its_sphere_in_HSE06": {"s": 0.035, "p": 0.02, "d": 1.825}, "isotropic_a_MHz": {"HSE06": 80.3, "DD-PBE0": 78.2, "r²SCAN": 90.5, "PBEsol": 99.1}, "core's_part_of_a_in_HSE06_MHz": -238, "axial_b_MHz": {"HSE06": -32.0, "DD-PBE0": -31.3, "r²SCAN": -22.2, "PBEsol": -12.8}, "principal_values_in_HSE06_MHz": [135, 89.7, 16.3], "axis_of_b_in_HSE06": "-0.56 -0.54 0.62", "quadrupole_coupling_eQVzz/h_MHz": {"HSE06": -91.0, "DD-PBE0": -87.3, "r²SCAN": -66.2, "PBEsol": -107}, "η_in_HSE06": 0.6}, {"nucleus": "¹⁷O", "count": 2, "place_Å": "-2.27 -1.21 0.13", "from_the_nearest_atom_with_the_most_spin_Å": 2.58, "neighbours": "4 Hf at 2.15 to 2.27 Å", "spin_on_each_atom": {"HSE06": 0.037, "DD-PBE0": 0.038, "r²SCAN": 0.043, "PBEsol": 0.06}, "spin_in_its_sphere_in_HSE06": {"s": 0.002, "p": 0.033}, "isotropic_a_MHz": {"HSE06": -8.47, "DD-PBE0": -8.31, "r²SCAN": -9.71, "PBEsol": -8.5}, "core's_part_of_a_in_HSE06_MHz": 2.63, "axial_b_MHz": {"HSE06": -3.7, "DD-PBE0": -3.79, "r²SCAN": -4.08, "PBEsol": -5.12}, "principal_values_in_HSE06_MHz": [-15.9, -4.78, -4.75], "axis_of_b_in_HSE06": "0.90 0.42 -0.09", "quadrupole_coupling_eQVzz/h_MHz": {"HSE06": 1.55, "DD-PBE0": 1.55, "r²SCAN": 1.5, "PBEsol": 1.58}, "η_in_HSE06": 0.98}, {"nucleus": "¹⁷O", "count": 2, "place_Å": "0.46 -1.58 -0.78", "from_the_nearest_atom_with_the_most_spin_Å": 1.82, "neighbours": "1 Co at 1.82 Å and 3 Hf at 2.18 to 2.24 Å", "spin_on_each_atom": {"HSE06": 0.015, "DD-PBE0": 0.021, "r²SCAN": 0.042, "PBEsol": 0.059}, "spin_in_its_sphere_in_HSE06": {"s": 0.001, "p": 0.009}, "isotropic_a_MHz": {"HSE06": -3.61, "DD-PBE0": -3.6, "r²SCAN": -4.77, "PBEsol": -2.5}, "core's_part_of_a_in_HSE06_MHz": 0.91, "axial_b_MHz": {"HSE06": -4.98, "DD-PBE0": -5.02, "r²SCAN": -5.07, "PBEsol": -5.41}, "principal_values_in_HSE06_MHz": [-13.6, 5.05, -2.29], "axis_of_b_in_HSE06": "0.49 -0.27 0.83", "quadrupole_coupling_eQVzz/h_MHz": {"HSE06": -4.74, "DD-PBE0": -4.7, "r²SCAN": -4.52, "PBEsol": -4.14}, "η_in_HSE06": 0.06}, {"nucleus": "¹⁷O", "count": 2, "place_Å": "0.02 -0.79 1.66", "from_the_nearest_atom_with_the_most_spin_Å": 1.84, "neighbours": "1 Co at 1.84 Å and 3 Hf at 2.19 to 2.28 Å", "spin_on_each_atom": {"HSE06": -0.009, "DD-PBE0": -0.004, "r²SCAN": 0.013, "PBEsol": 0.035}, "spin_in_its_sphere_in_HSE06": {"p": -0.012}, "isotropic_a_MHz": {"HSE06": -2.61, "DD-PBE0": -2.63, "r²SCAN": -2.84, "PBEsol": -2.14}, "core's_part_of_a_in_HSE06_MHz": -0.86, "axial_b_MHz": {"HSE06": -3.36, "DD-PBE0": -3.32, "r²SCAN": -3.23, "PBEsol": -4.14}, "principal_values_in_HSE06_MHz": [-9.32, 4.06, -2.56], "quadrupole_coupling_eQVzz/h_MHz": {"HSE06": -5.22, "DD-PBE0": -5.18, "r²SCAN": -4.99, "PBEsol": -4.56}, "η_in_HSE06": 0.78}, {"nucleus": "¹⁷⁷Hf", "count": 2, "place_Å": "1.30 -2.47 1.09", "from_the_nearest_atom_with_the_most_spin_Å": 3.0, "neighbours": "7 O at 2.03 to 2.24 Å", "spin_on_each_atom": {"HSE06": 0.001, "DD-PBE0": 0.001, "r²SCAN": 0.001, "PBEsol": 0.003}, "isotropic_a_MHz": {"HSE06": 6.95, "DD-PBE0": 7.08, "r²SCAN": 7.48, "PBEsol": 8.2}, "axial_b_MHz": {"HSE06": 0.58, "DD-PBE0": 0.61, "r²SCAN": 0.75, "PBEsol": 1.02}, "principal_values_in_HSE06_MHz": [8.1, 6.59, 6.15], "axis_of_b_in_HSE06": "0.71 -0.59 0.37"}, {"nucleus": "¹⁷O", "count": 2, "place_Å": "0.96 -0.89 -3.40", "from_the_nearest_atom_with_the_most_spin_Å": 3.64, "neighbours": "3 Hf at 2.07 to 2.08 Å", "spin_on_each_atom": {"HSE06": 0.003, "DD-PBE0": 0.004, "r²SCAN": 0.007, "PBEsol": 0.015}, "spin_in_its_sphere_in_HSE06": {"p": 0.003}, "isotropic_a_MHz": {"HSE06": -0.68, "DD-PBE0": -0.7, "r²SCAN": -1.03, "PBEsol": -0.85}, "core's_part_of_a_in_HSE06_MHz": 0.21, "axial_b_MHz": {"HSE06": -0.64, "DD-PBE0": -0.68, "r²SCAN": -0.96, "PBEsol": -1.47}, "principal_values_in_HSE06_MHz": [-1.97, -0.22, 0.15], "axis_of_b_in_HSE06": "-0.36 0.20 0.91", "quadrupole_coupling_eQVzz/h_MHz": {"HSE06": -0.82, "DD-PBE0": -0.79, "r²SCAN": -0.64, "PBEsol": -0.55}, "η_in_HSE06": 0.88}, {"nucleus": "¹⁷⁷Hf", "count": 2, "place_Å": "1.94 -0.23 -1.70", "from_the_nearest_atom_with_the_most_spin_Å": 2.59, "neighbours": "7 O at 2.02 to 2.22 Å and 1 Co at 2.59 Å", "spin_on_each_atom": {"HSE06": -0.001, "DD-PBE0": -0.001, "r²SCAN": -0.002, "PBEsol": -0.004}, "spin_in_its_sphere_in_HSE06": {"d": -0.001}, "isotropic_a_MHz": {"HSE06": -1.39, "DD-PBE0": -1.58, "r²SCAN": -1.96, "PBEsol": -2.65}, "axial_b_MHz": {"HSE06": 0.32, "DD-PBE0": 0.31, "r²SCAN": 0.27, "PBEsol": 0.34}, "principal_values_in_HSE06_MHz": [-1.91, -1.5, -0.75], "axis_of_b_in_HSE06": "0.81 0.31 -0.49"}, {"nucleus": "¹⁷⁷Hf", "count": 2, "place_Å": "-3.92 -2.39 1.09", "from_the_nearest_atom_with_the_most_spin_Å": 4.72, "neighbours": "7 O at 2.01 to 2.30 Å", "spin_on_each_atom": {"HSE06": 0.002, "DD-PBE0": 0.002, "r²SCAN": 0.003, "PBEsol": 0.004}, "spin_in_its_sphere_in_HSE06": {"d": 0.002}, "isotropic_a_MHz": {"HSE06": 0.95, "DD-PBE0": 0.99, "r²SCAN": 0.9, "PBEsol": 0.46}, "axial_b_MHz": {"HSE06": 0.34, "DD-PBE0": 0.35, "r²SCAN": 0.39, "PBEsol": 0.59}, "principal_values_in_HSE06_MHz": [1.62, 0.63, 0.6], "axis_of_b_in_HSE06": "0.75 0.61 -0.27"}], "agreement_between_methods": {"about": "Each is against HSE06. The overlap is 1 − Σ|s − s′|/Σ(|s| + |s′|) over all atoms, and is 1 where their spins are the same. The counts and the mean are over the shells above that have a principal value of 5 MHz or more in HSE06, and the mean is of the changes' sizes, in the principal value whose axis lies nearest to that of HSE06's largest. DD-PBE0 has nearly HSE06's share of exact exchange in this host, so their agreement is little test.", "DD-PBE0": {"overlap_of_the_atoms'_spins": 0.99, "shells_with_the_same_sign_of_a": "5 of 5", "same_strongest_shell": true, "mean_change_in_the_largest_principal_value_percent": 1}, "r²SCAN": {"overlap_of_the_atoms'_spins": 0.93, "shells_with_the_same_sign_of_a": "5 of 5", "same_strongest_shell": true, "mean_change_in_the_largest_principal_value_percent": 8}, "PBEsol": {"overlap_of_the_atoms'_spins": 0.84, "shells_with_the_same_sign_of_a": "5 of 5", "same_strongest_shell": true, "mean_change_in_the_largest_principal_value_percent": 22}}, "host_crystal": {"space_group": "P2_1/c", "primitive_cell_Å": ["5.1136 0.0000 -0.0068", "0.0000 5.1816 0.0000", "-0.8647 0.0000 5.2237"], "supercell_matrix": [[-1, 2, -1], [1, 2, 1], [2, -1, -1]], "nearest_image_Å": 12.4}, "run_times": ["a rough start in PBEsol or PBEsol+U, an HSE06 relaxation, and the couplings in HSE06 and then in the three other methods, in VASP (145 atoms): 14,445 s on 16 vCPUs (AMD EPYC)."]}